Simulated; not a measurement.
{"formula": "Rb2U3NpO12", "space_group": "R-3m", "property": "magnetic ground state among collinear orders", "method": {"name": "r²SCAN", "program": "dft", "known_error": "On compounds of Ce, Yb and the actinides in our tests, it told rightly whether a magnet has a net moment or is an antiferromagnet in 29 of 41, and gave moments to 30 of 43 that have no magnetic order."}, "notes": ["The moments are spins alone, and a site's is that within a sphere whose radius is about 0.4 of its atom's shortest bond.", "A label such as O1 counts that element's sites, in the structure's order.", "The values with spin–orbit coupling rest on a further run, with no atom moved and the spins started along c. All the others leave it out. A small change in an actinide's spin doesn't show that the coupling matters little.", "The polarisation is averaged over about 0.1 eV.", "A partly filled 5f shell has several states in r²SCAN, and a calculation can end in one that is up to 0.1 eV per atom above the lowest, with another gap and another ranking of the magnetic orders.", "The moments on uranium and neptunium are the spins alone, without the orbital moment, which opposes the spin and is usually as large or larger. The real moments on uranium and neptunium, and their order, may be quite different, or they may vanish.", "r²SCAN can give a metal moments that are too large, or that the real one lacks, and can choose the wrong order."], "caution": "Some of these results are doubtful; see the notes after them.", "values": {"magnetic_order": "ferrimagnetic", "kind_of_order_is_decided_in_this_method": false, "net_moment_μB_per_formula_unit": 1.0, "magnetisation_T": 0.034, "site_moments_μB": {"U": 0.6, "Np": -1.03, "O1": -0.03}, "spin_polarisation_at_fermi_level_percent": 100, "whole_band_gap_of_the_insulating_spin_eV": 2.16, "with_spin_orbit": {"sizes_of_spin_moments_μB": {"U": 0.52, "Np": 0.96}, "net_spin_moment_μB_per_formula_unit": 0.82}, "without_it_on_the_same_k_points": {"sizes_of_spin_moments_μB": {"U": 0.6, "Np": 1.03}, "net_spin_moment_μB_per_formula_unit": 1.0}, "list_of_orders": [{"order": "the ground state's order (spins opposed in none of the U–U pairs at 3.93 Å, all of the Np–U pairs at 3.94 Å and none of the U–U pairs at 6.80 Å)", "energy_meV_per_magnetic_atom": -5.5}, {"order": "spins opposed in none of the U–U pairs at 3.93 Å, half of the Np–U pairs at 3.94 Å and none of the U–U pairs at 6.80 Å", "energy_meV_per_magnetic_atom": -2.7}, {"order": "spins opposed in 2/3 of the U–U pairs at 3.93 Å, 2/3 of the Np–U pairs at 3.94 Å and 1/3 of the U–U pairs at 6.80 Å", "energy_meV_per_magnetic_atom": -0.6}, {"order": "parallel spins", "energy_meV_per_magnetic_atom": 0}]}, "structure": {"cell": {"a": 7.856, "c": 19.343}, "sites": [["Rb", "6c", 0, 0, 0.3809], ["U", "9d", 0.5, 0, 0.5], ["Np", "3a", 0, 0, 0], ["O", "18h", 0.1287, 0.8713, 0.19], ["O", "18h", 0.1248, 0.8752, 0.9399]], "relaxed_in": "r²SCAN", "starting_structure": "a calculated one from the Alexandria database"}, "ground_state": {"method": "r²SCAN", "program": "dft", "energy_above_hull_meV_per_atom": 60}, "notes_on_the_results": {"notes": ["By their coarse meshes of k-points, the list's energies can be several meV off.", "The magnetic order is undecided, since the lowest states are too close to rank with confidence. One of them has opposed spins and no net moment, and the values are for another. Spins are opposed in all of the Np–U pairs at 3.94 Å.", "This is the lowest state found from 13 collinear starts. The list's distances and energies, per U or Np atom, are from rougher runs with fewer k-points, on the structure relaxed from parallel spins. With the full k-points, and relaxed only where that promised a gain, this state lies 5.5 meV per U or Np atom below parallel spins. Relaxing this order promised next to no gain, so its structure is the one to which the parallel start relaxed. The list leaves out further states, from −0.1 up.", "The ground state's Fermi level lies about 0.2 eV above a gap of about 1.2 eV, with 2 electrons between them for every 18 atoms, and less than 0.1 eV below a gap of about 0.7 eV, with 1 hole between them for every 18 atoms. It is a half-metal, with its gap in the minority spin. r²SCAN puts the filled 5f levels of uranium and neptunium too high and the empty ones too low, which can close a gap, and then makes its magnetic order and spin polarisation unreliable. Such salts are usually insulators, so the real crystal may well have a gap."]}}